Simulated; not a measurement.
{"formula": "VRh2Pt4", "space_group": "C2/m", "property": "magnetocrystalline anisotropy and orbital moments", "method": {"name": "r²SCAN with spin–orbit coupling, in the projected form, by second variation, summed by tetrahedra, without the spins' canting", "program": "dft", "known_error": "On 20 ferromagnetic metals in our tests, given their measured structures and orders, it had the measured easy direction for 16 and the anisotropy constant within a factor of two for 10, but another order can reverse its sign. r²SCAN has no unique form for spins that can tilt. On 60 random magnets with small cells, in the DFT code but with smearing, older PAW data and coarser k-meshes, the spin–orbit part in its multicollinear form, which we trust less, differed from the projected form's by a median of 21%, and had the other sign for 6."}, "notes": ["With so heavy an element, second variation can be a third off a self-consistent result.", "The anisotropy is for 0 K, and includes the dipolar energy. We haven't tested the orbital moments against measurements.", "An element's sites are numbered as they come in the structure."], "caution": "The crystal's structure or ground state is in some doubt; see the notes after the results.", "values": {"anisotropy_constant_MJ_per_m3": 0.37, "anisotropy_energy_meV_per_magnetic_atom": 0.23, "easy_axis": "[0.38 0 1]", "hard_axis": "b", "direction_is_clear_of_the_k_point_error": true, "orbital_moments_μB": {"spins along [0.38 0 1]": {"V": 0.012, "Rh": 0.007, "Pt1": 0.007, "Pt2": 0.016}, "spins along [1 0 −0.57]": {"V": 0.02, "Rh": 0.005, "Pt1": 0.013, "Pt2": 0.015}}}, "structure": {"cell": {"a": 8.627, "b": 3.851, "c": 6.165, "beta": 98.61}, "sites": [["V", "2a", 0, 0, 0], ["Rh", "4i", 0.2876, 0, 0.8701], ["Pt", "4i", 0.146, 0, 0.4176], ["Pt", "4i", 0.4337, 0, 0.2773]], "relaxed_in": "r²SCAN", "starting_structure": "a calculated one from the Alexandria database"}, "ground_state": {"method": "r²SCAN", "program": "dft", "energy_above_hull_meV_per_atom": 50, "magnetic_order": "ferrimagnetic", "kind_of_order_is_decided_in_this_method": false}, "notes_on_the_results": {"notes": ["Spin–orbit coupling is added to the collinear state by second variation. In r²SCAN the spin moments within atomic spheres are V 0.44, Rh −0.15, Pt1 −0.03, Pt2 −0.06 μB. Some of those are much larger than the ground state's, so what follows is for another magnetic state than the ground state's values are.", "The easiest direction is [0.38 0 1]. Spins along [1 0 −0.57] cost 0.232 meV per magnetic atom more, and along b, the hardest, 0.243. The barrier between the first two is K = 0.367 MJ/m³, to within about 0.062 from the k-points and how they are summed.", "In meV per magnetic atom, the energy along [1 0 −0.57] less that along [0.38 0 1] is made of +0.194 from spin–orbit coupling in second variation with smearing, +0.038 from removing the smearing and +0.001 from the dipolar fields between the atoms (without a sample's shape). Half the change in each element's spin–orbit energy is V +0.005, Rh −0.009, Pt +0.196. That splits what two elements cause together equally between them, and would add up to the first part if second order were exact.", "Orbital moments are means over a site's atoms, projected on orthogonalised (Löwdin) atomic orbitals, in second variation, and positive where parallel to the atom's spin.", "The dipolar part is summed over the spin density of the run without spin–orbit coupling. It leaves out each atom's field on itself, taking an atom to be all the points that lie nearest to it.", "In its projected form, r²SCAN sees the spin density only along the direction that is being tested, so a tilt of the spins away from that direction has no exchange field. Symmetry lets the spins cant when they lie along some of these directions. The projected form leaves out the energy of that canting, which can exceed the whole anisotropy, and reverse its sign.", "The moments in this calculation differ from the ground state's by up to 0.31 μB, so it may be in another electronic state, with another anisotropy.", "The finest k-mesh has 3,200 points. The directions' energies are summed on it by tetrahedra, which have no smearing but converge more slowly with the k-mesh. The density, the spin and orbital moments and the elements' shares have a Gaussian smearing of 0.1 eV. The PAW data and the cutoff, of 627 eV, are the defaults of the DFT code.", "The remaining notes are on the crystal's structure and ground state.", "The magnetic order is undecided, since the lowest states are too close to rank with confidence. DFT often gives a metal weak moments that the real one lacks, so this one's may not be real."]}, "run_times": {"this_property": ["r²SCAN single point (7 atoms, 400 k-points, spin-polarised): 28 s on 8 vCPUs (Intel Xeon).", "NumPy and SciPy, dipolar sum over the spin density: 2 s on 8 vCPUs (Intel Xeon).", "r²SCAN single point with force-theorem magnetic anisotropy, continued from the converged state (7 atoms, 400 k-points, 3,200-point k-mesh for the non-self-consistent bands, spin-polarised): 3.5 min on 8 vCPUs (Intel Xeon).", "Together these used 32 vCPU-minutes."]}}